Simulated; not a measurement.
{"formula": "SiS2", "space_group": "P2_1/c", "property": "refractive index and optical absorption", "method": {"name": "r²SCAN+rVV10 by independent particles, moved to HSE06's gap, without excitons, local fields, phonons or spin–orbit coupling", "program": "dft", "known_error": "In our tests on 54 crystals with direct gaps over 1.2 eV, it missed the refractive index measured below the gap by 3% on average, while Abbe numbers were about a quarter too high, and absorption near the edge was often only half the measured."}, "notes": ["Local fields would lower the index and the absorption most for light polarised perpendicular to its layers. In our tests on four layered semiconductors, that index less the one within the layers was 0.2 to 0.6 too high, so a large birefringence may be half the real one, and a small one many times too small or of the wrong sign.", "The remaining notes are on the crystal's structure and ground state.", "The gap in r²SCAN+rVV10 is typically 20 to 30% too narrow, by our tests."], "values": {"refractive_index_at_long_wavelengths": 2.17, "electronic_permittivity": 4.73, "refractive_index_at_589_nm": 2.24, "refractive_index_at_589_nm_by_polarisation": {"at 8° from a": 2.15, "along b": 2.27, "nearly perpendicular to the ab plane": 2.3}, "birefringence_at_long_wavelengths": 0.128, "birefringence_at_589_nm": 0.147, "abbe_number": 24, "onset_of_direct_absorption_at_1_per_μm_eV": 4.46, "onset_above_band_gap_eV": 0.38, "onset_of_direct_absorption_at_10_per_μm_eV": 4.81, "direct_absorption_at_589_nm_per_μm": 0, "efficiency_of_an_ideal_solar_cell_0.5_μm_thick_by_direct_absorption_percent": 0.0}, "structure": {"cell": {"a": 6.191, "b": 7.816, "c": 5.843, "beta": 103.74}, "sites": [["Si", "4e", 0.1223, 0.1352, 0.117], ["S", "4e", 0.2287, 0.6064, 0.5114], ["S", "4e", 0.252, 0.1412, 0.4902]], "relaxed_in": "r²SCAN+rVV10", "starting_structure": "a calculated one from the Materials Project"}, "ground_state": {"method": "r²SCAN+rVV10", "program": "dft", "energy_above_hull_meV_per_atom": 0, "magnetic_order": "none"}, "notes_on_the_results": {"notes": ["Every transition is moved up by 0.72 eV, which makes the least direct gap 4.29 eV, as in HSE06. The band gap in HSE06 is 4.08 eV, and without phonons nothing is absorbed between the two.", "The transition across r²SCAN+rVV10's least direct gap, at Γ, is weak: its Kane energy 2|p|²/m is 0.03 eV, as a mean over polarisations. That is summed over the 2 transitions within about 0.03 eV of the lowest. The first transition at that point whose mean Kane energy is 1 eV or more lies 1.11 eV higher.", "Some polarisation reaches 1 per μm at 4.45 eV, and at 4.53 eV all of them do, a spread of 0.08 eV.", "Up to 11 eV, the mean ε₂, smoothed, has a peak of 9.4 at 9.0 eV.", "The onsets share the error of HSE06's gap. In our tests on crystals other than halides to which it gave 4 to 6 eV, HSE06 missed 14 measured band gaps by 0.4 eV on average, nearly always too narrow, and 28 edges of absorption by as much, either way."]}, "run_times": {"this_property": ["HSE06 single point with band energies (12 atoms, 20 k-points, bands at 5 k-points): 68 s on 16 vCPUs (Intel Xeon).", "r²SCAN+rVV10 single point with independent-particle optics, 2 runs (12 atoms, 60 k-points): 39 s (1 k-point for the optics, 27 empty bands) and 3.2 min (52 empty bands) on 4 vCPUs (Intel Xeon).", "Together these used 33 vCPU-minutes."]}}